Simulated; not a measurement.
{"formula": "BaAl2Ge2O8", "space_group": "C2/c", "property": "point defect", "of": {"defect": "interstitial O"}, "method": {"name": "r²SCAN supercell at one k-point, searched from several starting structures in PBEsol, corrected for its size, and set against HSE06's band edges", "program": "VASP 6.6.1, with our DFT code for the band edges and the permittivity, and pydefect 0.10.1 for the correction", "known_error": "This sort of defect wasn't checked systematically, but donors' levels deeper than 0.1 eV were 0.4 eV from measured ones on average, and anion vacancies' 0.6 eV; formation energies were 0.5 eV off for Schottky and Frenkel pairs, nearly all in halides, and a like calculation of neutral oxygen vacancies was 0.8 eV off."}, "notes": ["Charges from +2 to −2 were calculated, in a supercell of 104 atoms whose images lie 12.1 Å apart. There, at one mean-value k-point, away from Γ, VASP relaxed 18 defect structures with PBEsol, and then, with r²SCAN, the best at each charge that the defect held. A relaxation stops, often at its first step in the second functional, once it is predicted to gain under 4 meV more in the first or 8 meV in the second, and that gain is counted. One that runs out of steps may have up to 50 meV left. The size correction (after Kumagai and Oba) uses a static permittivity of 6.1 to 9.1 by axis.", "Each charge's spin was chosen in PBEsol, at a k-point that splits degenerate levels, so a higher one may be the true one. Only its likeliest places were calculated, so a lower one may have been missed. Only the nearest neighbours are listed, so longer bonds may be left out.", "The remaining notes are on the crystal's structure and ground state.", "A real form can lie above another if it is made at high pressure or temperature. DFT can also misrank two forms, as r²SCAN puts rutile above anatase, and hcp Co above bcc.", "The gap in r²SCAN is typically 20 to 30% too narrow, by our tests."], "caution": "Some of these results are doubtful; see the notes after them.", "structure": {"cell": {"a": 13.64, "b": 13.405, "c": 8.829, "beta": 100.95}, "sites": [["Ba", "8f", 0.1843, 0.2497, 0.2112], ["Al", "8f", 0.0769, 0.1308, 0.5255], ["Al", "8f", 0.1367, 0.4305, 0.8914], ["Ge", "8f", 0.0769, 0.3677, 0.5228], ["Ge", "8f", 0.1389, 0.0693, 0.8946], ["O", "8f", 0.0518, 0.3742, 0.9916], ["O", "8f", 0.0524, 0.1238, 0.9919], ["O", "8f", 0.1053, 0.2489, 0.4606], ["O", "8f", 0.1226, 0.4408, 0.3889], ["O", "8f", 0.1267, 0.059, 0.3921], ["O", "8f", 0.142, 0.1192, 0.7142], ["O", "8f", 0.1425, 0.3809, 0.7107], ["O", "8f", 0.249, 0.3826, 0.9987]], "relaxed_in": "r²SCAN", "starting_structure": "a measured one from the Crystallography Open Database"}, "values": {"stable_charges": null, "transition_levels": null, "formation_energy_with_fermi_level_at_valence_band_top_eV": null, "formation_energy_with_fermi_level_in_mid_gap_eV": null}, "ground_state": {"method": "r²SCAN", "program": "our DFT code", "energy_above_hull_meV_per_atom": 8, "magnetic_order": "none"}, "notes_on_the_results": {"notes": ["The band edges are HSE06's, by our DFT code, 5.9 eV apart. Aligned by the mean electrostatic potential, HSE06's valence-band top lies 0.84 eV below r²SCAN's, and its conduction-band bottom 0.32 eV above r²SCAN's, whose gap is 4.77 eV with the supercell's settings. Unless it is said below, a deep level stays put while those edges move, so its depth changes by that edge's shift.", "The defect's levels aren't settled, since at a charge of −2 a run didn't finish or didn't settle.", "The study goes on without counting those runs of the defect, so none of the numbers below is settled. As the Fermi level rises through the gap, the defect's charge goes from +2 to +1, then 0, then −1, then −2. (+2/+1) lies 1.11 eV above the valence-band top and 4.81 eV below the conduction-band bottom. (+1/0) lies 1.44 eV above the valence-band top and 4.48 eV below the conduction-band bottom. (0/−1) lies 2.97 eV above the valence-band top and 2.96 eV below the conduction-band bottom. (−1/−2) lies 3.43 eV above the valence-band top and 2.50 eV below the conduction-band bottom.", "At a charge of −2, it has 2 Ge at 1.86 Å. At a charge of −1, with one unpaired electron and 59% of the atoms' spin on one O, it has 2 Ge at 2.02 to 2.05 Å, 1 Al at 2.07 Å and 3 O at 2.22 to 2.45 Å. At a charge of 0, it has 1 O at 1.51 Å. At a charge of +1, with one unpaired electron and 94% of the atoms' spin on two O, it has 1 O at 1.34 Å, and 3 O atoms have moved 0.9 to 1.0 Å off their sites. At a charge of +2, with two unpaired electrons and 92% of the atoms' spin on two O, it has 1 O at 1.24 Å, and 3 O atoms have moved 0.8 to 0.9 Å off their sites.", "Formation energy, not settled: 2.73 eV with the Fermi level in mid-gap (0.17 eV at the valence-band top and −2.73 eV at the conduction-band bottom), under the conditions of growth that favour the defect most, with a chemical potential, counted from the element at 0 K, of −1.10 eV for O, in equilibrium with O₂ gas at 1000 K and 1 bar. Under the conditions that favour it least, it costs 1.77 eV more. Where the energy is below zero, the defect would form until it had moved the Fermi level.", "At a charge of −1 the defect can capture a hole from the valence-band top, which frees 2.97 eV. Its luminescence isn't settled, since its levels aren't, so these numbers are only for information. The atoms then rearrange, by 16.9 amu^½ Å in mass-weighted distance, and give 2.36 eV to phonons, so the emission peaks at 0.61 eV. Of that relaxation, 0.34 eV is the correction for the cell's size, mostly for the ions' polarisation beyond it. The motion and its forces are only those within the cell. An atom moves by 1.5 Å or more, so that distance is too long if a like site lies nearer. By the forces that set off that motion, the phonons' mean energy is 21 meV, and so the Huang–Rhys factor is 115. That makes the band 0.52 eV wide at half its height in the cold, and 0.84 eV at 300 K. The two states' parabolas cross 0.04 eV up, which is the classical barrier to capture without light. Any error in HSE06's gap passes into these energies.", "At a charge of −2 at least one starting structure didn't settle, or rearranged the whole cell, and is left out.", "The remaining notes are on the crystal's structure and ground state.", "The crystal lies 8 meV per atom above another structure of this formula, one built by analogy with a form of BaAl₂Si₂O₈, in space group P2_1/c."]}, "run_times": {"this_property": ["Our DFT code, r²SCAN single point (52 atoms, 12 k-points): 11 s on 16 vCPUs (AMD EPYC).", "Our DFT code, HSE06 single point (52 atoms, 8 k-points): 2.9 min on 32 vCPUs (AMD EPYC).", "Our DFT code, r²SCAN single point with band energies (52 atoms, 30 k-points, bands at 4 k-points): 19 s on 16 vCPUs (AMD EPYC).", "Our DFT code, r²SCAN DFPT Γ-point phonons, permittivity and Born charges with their ground state (52 atoms, 12 k-points, further k-points of its own for the field's response): 3.9 min on 16 vCPUs (AMD EPYC).", "pydefect, finite-size charge corrections, 16 runs: 2 to 3 s each on 4 vCPUs, summing to 36 s.", "Its runs, timed or not, include those on the perfect crystal, and any on an element, but not those behind its hull of competing phases."]}}